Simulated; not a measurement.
{"step": "P2* → 2 P*", "face": "Mo(321)", "about": "Part of a survey of atoms and small clusters of C, B, Si and P, some with N or O, which a precursor or co-reactant might leave in the thermal atomic layer deposition of Mo on itself. The slab was cut from the crystal at rev-vdW-DF2's lattice (a = 3.149 Å), and is 8.2 Å thick, with its lowest 45% of atoms held. It has narrow (110) terraces, between close-packed steps. In rev-vdW-DF2's tests of this slab with Cl, CO and an adatom, a finer k-mesh than the energies' moved an energy of adsorption by up to 0.02 eV (0.9%), a wider cell (where the site was the same) by 0.010 eV (0.5%), and more held layers by 0.007 eV (0.4%), where the percentages are of those energies' mean size.", "method": "Plane-wave PAW DFT in our DFT code. rev-vdW-DF2 made the structures and vibrations, from starts that learned potentials proposed, and r²SCAN+rVV10, optB88-vdW and RPBE are single points on those structures. optB88-vdW is close kin to rev-vdW-DF2, so their agreement shows little, and RPBE has no dispersion, so it binds large fragments too weakly. A star marks what is adsorbed. Each fragment is alone in its cell on a clean face, where a film that grows is crowded and rough. Energies are electronic, with no zero-point energy unless they say so. The slab is Mo66, with its lowest 30 atoms held, in a cell of 1.11 nm² by 22.5 Å, with a dipole correction. Its k-mesh is 2×2 shifted for structures and 3×3 for energies, which are extrapolated from a Gaussian smearing of 0.2 eV. Each energy had a search for lower electronic states. rev-vdW-DF2's also tested for a magnet, and the other methods have spin only where it found one. Wavenumbers are with the slab held still, so by the reduced mass the stretch of a bond to one of its atoms is too low, by up to about half where that atom is much the lighter. Reactants and products are each at their lowest found, and apart, from runs that aren't among those timed here. Atoms count as bonded within 1.22 times the sum of their covalent radii plus 0.1 Å, and hollows of different stacking aren't told apart.", "search": "The learned potential PET-MAD began 18 scans and 40 guesses with the bonds half made, and refined the lowest, which it also tried at 24 other places. Another learned potential climbed from 32 copies of the lowest tops. DFT tried 3 of the lowest paths, and a lower one may exist. Moves between sites and conformers are taken to be faster than the step. One calculator jumped between all these structures, which is the likely cause of any warning on its trajectory's energy.", "known_errors": ["Against 15 barriers of small molecules on Ru, Rh, Ir and NiAl, derived from measurements (three are those of functionals that match molecular beams, one of them RPBE), the mean absolute error was 0.41 eV (46% of the mean size) in rev-vdW-DF2, 0.50 (55%) in r²SCAN+rVV10, 0.35 (39%) in optB88-vdW and 0.16 (18%) in RPBE. On average rev-vdW-DF2 put the 7 from the gas 0.56 eV (77%) too low, the 5 splittings on the surface 0.29 eV (31%) too low and the 3 recombinations 0.28 eV (22%) too high. In rev-vdW-DF2, 29 differences between them of over 0.2 eV (0.87 on average) were 58% off, and 86% had the right sign. So rev-vdW-DF2 missed our pass mark (0.2 eV and 25%, with differences under 50% off and 85% right in sign). RPBE met it. Trends between faces are barely tested. No measured case had a halogen, a precursor or a large ligand, or was on Mo or a silicide.", "No measured case had B, Si, P, a bare cluster or a C–C scission, and the error in an energy of formation grows with each atom.", "A random 162 steps were searched again on PET-MAD alone, about three times as hard and from another seed. In rev-vdW-DF2 its top was over 0.1 eV lower (about 14% of a typical barrier) in 24, and that much higher in 11. Only 10 of the lower ones were converged saddles that lead to the products, and those were at most 0.5 eV lower.", "As a test of the program alone, VASP made r²SCAN+rVV10 single points on the same structures for 1099 steps of smaller fragments without spin. Its barriers differed from our DFT code's by a mean 0.004 eV (0.6% of their mean size), and by at most 0.03."], "outcome": "On the lowest proposed path DFT found no saddle, and its start relaxed straight to the products. The top is no stationary point: DFT relaxed it with its reacting coordinates held where PET-MAD's path was highest, and with springs on any other bond within the adsorbate that was about to part.", "top_above_the_reactants_eV": {"r²SCAN+rVV10": 0.16, "RPBE": 0.14}, "reaction_energy_eV": {"rev-vdW-DF2": -1.56, "r²SCAN+rVV10": -1.67, "optB88-vdW": -1.49, "RPBE": -1.42, "range": "0.25 eV, 16% of their mean size (0.18 eV without RPBE)", "signs": "agree"}, "rates": {"about": "By transition-state theory, at kT/h over the highest in free energy of the top and the two sides, with no tunnelling, diffusion or count of equivalent paths. Where two fragments meet, a constant is per site, and is to be multiplied by both coverages. The adsorbate's atoms vibrate harmonically on a rigid slab, with imaginary modes and those under 50 cm⁻¹ raised to that, which understates the entropy of what is loosely bound.", "°C": [200, 300, 400], "forward": {"rev-vdW-DF2_zero_point_change_to_the_top_eV": -0.02, "rev-vdW-DF2_prefactor_over_the_top_at_300_°C_per_s": "5.2e+12", "log10_rate_constant_per_s": {"rev-vdW-DF2": [11.3, 11.6, 11.8], "r²SCAN+rVV10": [11.1, 11.4, 11.6], "optB88-vdW": [11.3, 11.5, 11.7], "RPBE": [11.4, 11.6, 11.8], "range": [0.3, 0.2, 0.2], "range_without_RPBE": [0.2, 0.2, 0.2]}}, "backward": {"rev-vdW-DF2_zero_point_change_to_the_top_eV": -0.01, "rev-vdW-DF2_prefactor_over_the_top_at_300_°C_per_s": "5.9e+12", "log10_rate_constant_per_s": {"rev-vdW-DF2": [-5.3, -2.1, 0.1], "r²SCAN+rVV10": [-6.6, -3.2, -0.8], "optB88-vdW": [-4.6, -1.6, 0.6], "RPBE": [-3.7, -0.8, 1.2], "range": [2.9, 2.4, 2.0], "range_without_RPBE": [2.0, 1.6, 1.4]}}}, "in_rev-vdW-DF2": {"apart": {"P2*": "P to 6 Mo; P to 2 Mo", "P*": "P to 4 Mo"}, "along_the_path": {"top": {"eV_against_the_top_on_the_structures_mesh": 0.0, "parting_P1–P2_Å": 2.63, "bonded": "P to 4 Mo (×2)"}, "after": {"eV_against_the_top_on_the_structures_mesh": -0.19, "parting_P1–P2_Å": 3.49, "bonded": "P to 4 Mo; P to 3 Mo"}}, "at_the_top": {"bonds_to_the_slab_Å": {"P1–Mo(s)": [2.41, 2.43, 2.76, 2.9], "P2–Mo(s)": [2.41, 2.43, 2.77, 2.83]}, "own_bonds_Å": {"P1–P2": 2.63}, "bader_charge_e": -1.18, "bader_charges_e": {"P1": -0.59, "P2": -0.59}, "work_function_eV": {"clean": 4.45, "with_it": 4.74}, "d_band_centre_of_the_bonded_atoms_when_clean_eV": -0.18, "largest_move_of_a_slab_atom_Å": 0.12, "wavenumbers_cm-1": "79i 106 224 229 296 302", "structure_Å": "P1 0.00 0.00 1.42; P2 -2.00 1.71 1.37; Mo(s) 0.80 -1.86 -0.66; Mo(s) -1.25 -0.01 -0.67; Mo(s) -0.09 2.39 0.02; Mo(s) 1.89 0.52 0.02; Mo(s) -3.21 1.84 -0.71; Mo(s) -2.18 4.21 0.06"}}, "notes": ["Another path has a saddle in rev-vdW-DF2, at +0.16 eV from this top."], "run_times": ["a search for a fragment's poses with the learned potential PET-MAD (68 atoms): 88 s on 16 vCPUs (AMD EPYC).", "a search for a step's saddles with the learned potential PET-MAD (68 atoms): 375 s on 16 vCPUs (Intel Xeon).", "rev-vdW-DF2 search for a saddle and its ends in our DFT code, with the learned potential PET-MAD choosing the steps, 2 runs (68 atoms): 323 to 884 s each on 16 vCPUs (AMD EPYC, Intel Xeon).", "rev-vdW-DF2 relaxation of a slab in our DFT code (66 atoms): 29 s on 16 vCPUs (AMD EPYC).", "rev-vdW-DF2 single point on a slab in our DFT code, with a search for lower electronic states, 3 runs (66 to 68 atoms): 15 to 305 s each on 16 vCPUs (AMD EPYC).", "r²SCAN+rVV10 single point on a slab in our DFT code, with a search for lower electronic states, 2 runs (66 to 68 atoms): 109 to 138 s each on 16 vCPUs (AMD EPYC).", "optB88-vdW single point on a slab in our DFT code, with a search for lower electronic states, 2 runs (66 to 68 atoms): 31 to 46 s each on 16 vCPUs (AMD EPYC).", "RPBE single point on a slab in our DFT code, with a search for lower electronic states, 2 runs (66 to 68 atoms): 29 to 37 s each on 16 vCPUs (AMD EPYC).", "searches for saddles and their ends with a learned potential, and not DFT (68 atoms): 19 s on one shared H100.", "rev-vdW-DF2 force constants of an adsorbate by finite differences in our DFT code (68 atoms): 194 s on 16 vCPUs (Intel Xeon)."]}